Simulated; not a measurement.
{"formula": "SrBiO3", "space_group": "C2/m", "property": "electric field gradients and quadrupole couplings", "method": {"name": "r²SCAN", "program": "dft", "known_error": "In our tests on 74 crystals, 83 quadrupole couplings of various elements lay typically 10% from the measured ones, and within 25% four times in five, though small ones can be far off."}, "notes": ["The gradients are for atoms at rest. Vzz is the tensor's principal value of largest size. A coupling is the size of eQVzz/h, for the isotope's tabulated quadrupole moment Q (Stone, IAEA, INDC(NDS)-0833, 2021, and for Bi arXiv:2503.19488). A site's number counts its element's sites in the structure's order. The gradients are calculated with harder PAW data than usual, which can change the gradients at elements other than Bi by about a tenth.", "Spin–orbit coupling is left out, which can move the gradients at and beside Bi. In our tests it moved some heavy elements' by next to nothing, and Bi's in Bi₂Se₃ by over half."], "values": {"sites": {"Sr": {"Vzz_1e21_V_per_m2": -5.86, "asymmetry": 0.62, "isotope": "87Sr", "quadrupole_coupling_size_MHz": 43.2, "highest_NQR_line_MHz": 6.97}, "Bi1": {"Vzz_1e21_V_per_m2": -2.79, "asymmetry": 0.46, "Vzz_axis": "at 46° to its shortest bond (to O)", "isotope": "209Bi", "quadrupole_coupling_size_MHz": 28.5, "highest_NQR_line_MHz": 4.66}, "Bi2": {"Vzz_1e21_V_per_m2": -3.19, "asymmetry": 0.16, "Vzz_axis": "along a", "isotope": "209Bi", "quadrupole_coupling_size_MHz": 32.5, "highest_NQR_line_MHz": 5.41}, "O1": {"Vzz_1e21_V_per_m2": 10.8, "asymmetry": 0.02, "isotope": "17O", "quadrupole_coupling_size_MHz": 6.69, "highest_NQR_line_MHz": 2.01}, "O2": {"Vzz_1e21_V_per_m2": 10.1, "asymmetry": 0.01, "isotope": "17O", "quadrupole_coupling_size_MHz": 6.26, "highest_NQR_line_MHz": 1.88}}}, "structure": {"cell": {"a": 10.366, "b": 6.044, "c": 6.062, "beta": 124.71}, "sites": [["Sr", "4i", 0.2475, 0, 0.7265], ["Bi", "2a", 0, 0, 0], ["Bi", "2d", 0, 0.5, 0.5], ["O", "4i", 0.264, 0, 0.1539], ["O", "8j", 0.0637, 0.2569, 0.3272]], "relaxed_in": "r²SCAN", "starting_structure": "a calculated one from the Alexandria database"}, "ground_state": {"method": "r²SCAN", "program": "dft", "energy_above_hull_meV_per_atom": 19, "magnetic_order": "none"}, "notes_on_the_results": {"notes": ["By Löwdin's projections, Bi1's p orbital along the axis of Vzz holds 0.52 electrons, and the two across it 0.53 each on average; Bi2's p orbital along the axis of Vzz holds 0.57 electrons, and the two across it 0.57 each on average. These counts move charge from anions to cations, so they compare only between sites with like neighbours, and to about 0.03 electron. In our tests an imbalance of under 0.2 electron followed the gradient poorly.", "The remaining notes are on the crystal's structure and ground state.", "The crystal lies 19 meV per atom above another structure of this formula, a measured one (COD 1008815) in space group P2_1/c.", "At its size, the gap in r²SCAN is typically 20 to 40% too narrow, by our tests, and can be under half the real one."]}, "run_times": {"this_property": ["r²SCAN single point with electric field gradients (10 atoms, 252 k-points, 800 eV cutoff): 26 s on 4 vCPUs (AMD EPYC).", "r²SCAN single point (10 atoms, 252 k-points): 17 s on 4 vCPUs (AMD EPYC).", "Together these used 2.9 vCPU-minutes."]}}